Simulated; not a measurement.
{"material": "amorphous Al₀.₅Dy₀.₅O₁.₀₉N₀.₂₇ on 4H-SiC", "family": "amorphous insulators on GaN and silicon carbide", "design": {"channel": "4H-SiC", "host": "Al", "guest": "Dy", "share": 0.5, "nitrogen": 0.2}, "what": "one periodic stack of amorphous Al₀.₅Dy₀.₅O₁.₀₉N₀.₂₇ and 4H-SiC(0001), with two interfaces", "formula": "Al22Dy22C120H24N14O57Si120", "method": "Quenched from the melt with the learned potential PET-MAD, and partly relaxed in r²SCAN (our DFT code) with the channel's inner planes held. The barriers use this stack's line-up, HSE06 edges for the channel, and dielectric-dependent PBE0 edges for the vibrating glass. The channel is two mirrored halves, whose backs are capped with hydrogen and face each other across a gap.", "check_against_measurements": {"summary": "Barriers for holes were compared with 18 photoemission values from three groups, mostly of simple oxides on GaN. A change of insulator within one group's values was 0.63 eV off, against 1.03 eV for predicting no change, but among the metal oxides alone it was hardly better than predicting no change. Barriers for electrons failed the same check (1.6 eV off, no better than no change), and oxynitrides, the interface's own dipole and the other properties are unchecked.", "properties": {"barrier for holes": {"bar": "missed, with an error in a change of 0.63 eV, where 0.5 was allowed and predicting no change gives 1.03", "least_change_taken_as_resolved": "0.65 eV"}}, "failed": {"barrier for electrons": "an error in a change of 1.63 eV, against a bar of 0.50 and 1.60 for predicting no change"}}, "known_limit": "Against 12 measured cases on GaN and SiC, ten of this method's conduction edges were within about 0.8 eV, as often high as low. MgO's was about 3 eV too low, and that of an oxide of Al and Ti 1.5 eV too high. So a change in the barrier for electrons between insulators was no better than predicting none. Where our DFT code holds a lanthanide's 4f shell in the core, it uses pslibrary's PAW files with an added f projector. That projector was set by agreement with VASP, so a repeat in VASP isn't wholly independent.", "caveats": ["The learned potential treated Dy as Y. DFT has Dy with its 4f shell in the core, so the edges leave out any 4f levels.", "By our own rule, a cell is partly crystallised if its cations' strongest Bragg peak is over half a perfect crystal's. Glassy ones have 0.15 to 0.4 of it, and some lie between.", "The hybrid's gaps of these glasses can miss those of real films by about 2 eV either way. Silica's is 9.9 eV against a measured 8.9 (Afanas'ev and Stesmans, 2000), and MgO's barriers on GaN are 2.3 eV for holes and 0.1 for electrons, against a measured 1.2 and 2.8 (Supardan and colleagues, 2019)."], "against_photoemission": "This very pair wasn't compared. In the check's Al₂O₃ on 4H-SiC, the insulator's conduction edge over the channel's valence edge is 0.82 eV below one group's measured value, and the barrier for holes is 0.71 eV above one group's measured value. In the check's Al₂Hf₂O₇ on 4H-SiC, the insulator's conduction edge over the channel's valence edge is 0.24 eV below one group's measured value, and the barrier for holes is 1.01 eV above one group's measured value. Nitrogen moves the valence edge, and this design may miss by another amount.", "quench_ps": 13.8, "partly_crystallised": false, "strongest_bragg_peak_of_the_cations": 0.229, "barriers_ev": {"electrons": 0.297, "holes": 1.427}, "r2scan_gap_at_one_k_point_ev": 3.091, "largest_force_left_ev_angstrom": 0.123, "structure_from_learned_potential": {"lattice_angstrom": [[9.228, 5.328, 0.0], [-9.228, 5.328, 0.0], [0.0, 0.0, 44.643]], "sites_fractional": [["Si", 0.0013, 0.5099, 0.6146], ["Si", 0.1718, 0.8443, 0.6139], ["Si", 0.005, 0.0127, 0.6143], ["Si", 0.1649, 0.3449, 0.6158], ["Si", 0.3327, 0.6718, 0.6144], ["Si", 0.3317, 0.1754, 0.6127], ["Si", 0.5012, 0.5069, 0.6132], ["Si", 0.666, 0.8437, 0.6148], ["Si", 0.5018, 0.0122, 0.6131], ["Si", 0.6688, 0.3439, 0.6143], ["Si", 0.8352, 0.6765, 0.6131], ["Si", 0.8352, 0.1782, 0.6152], ["C", 0.1688, 0.6756, 0.6002], ["C", 0.3346, 0.0098, 0.5992], ["C", 0.1679, 0.1784, 0.5998], ["C", 0.3337, 0.5065, 0.6001], ["C", 0.4984, 0.8411, 0.6005], ["C", 0.5001, 0.3395, 0.5997], ["C", 0.6671, 0.6755, 0.6002], ["C", 0.8357, 0.0092, 0.6011], ["C", 0.6693, 0.1754, 0.5999], ["C", 0.8348, 0.509, 0.5993], ["C", 0.0037, 0.8437, 0.6004], ["C", 0.0006, 0.3417, 0.6002], ["Si", 0.1669, 0.668, 0.5577], ["Si", 0.3335, 0.0015, 0.5571], ["Si", 0.1667, 0.169, 0.5575], ["Si", 0.3328, 0.5007, 0.5577], ["Si", 0.4995, 0.8344, 0.5578], ["Si", 0.5, 0.3341, 0.5574], ["Si", 0.6666, 0.6681, 0.5576], ["Si", 0.8338, 0.0018, 0.5581], ["Si", 0.6676, 0.1683, 0.5576], ["Si", 0.8336, 0.5011, 0.5575], ["Si", 0.0007, 0.835, 0.5577], ["Si", 0.0, 0.3345, 0.5579], ["C", 0.1667, 0.5, 0.5435], ["C", 0.3333, 0.8333, 0.5435], ["C", 0.1667, 1.0, 0.5435], ["C", 0.3333, 0.3333, 0.5435], ["C", 0.5, 0.6667, 0.5435], ["C", 0.5, 0.1667, 0.5435], ["C", 0.6667, 0.5, 0.5435], ["C", 0.8333, 0.8333, 0.5435], ["C", 0.6667, 1.0, 0.5435], ["C", 0.8333, 0.3333, 0.5435], ["C", 0.0, 0.6667, 0.5435], ["C", 0.0, 0.1667, 0.5435], ["Si", 0.1667, 0.5, 0.5011], ["Si", 0.3333, 0.8333, 0.5011], ["Si", 0.1667, 1.0, 0.5011], ["Si", 0.3333, 0.3333, 0.5011], ["Si", 0.5, 0.6667, 0.5011], ["Si", 0.5, 0.1667, 0.5011], ["Si", 0.6667, 0.5, 0.5011], ["Si", 0.8333, 0.8333, 0.5011], ["Si", 0.6667, 1.0, 0.5011], ["Si", 0.8333, 0.3333, 0.5011], ["Si", 0.0, 0.6667, 0.5011], ["Si", 0.0, 0.1667, 0.5011], ["C", 0.1667, 0.6667, 0.4869], ["C", 0.3333, 0.0, 0.4869], ["C", 0.1667, 0.1667, 0.4869], ["C", 0.3333, 0.5, 0.4869], ["C", 0.5, 0.8333, 0.4869], ["C", 0.5, 0.3333, 0.4869], ["C", 0.6667, 0.6667, 0.4869], ["C", 0.8333, 0.0, 0.4869], ["C", 0.6667, 0.1667, 0.4869], ["C", 0.8333, 0.5, 0.4869], ["C", 0.0, 0.8333, 0.4869], ["C", 0.0, 0.3333, 0.4869], ["Si", 0.1667, 0.6667, 0.4446], ["Si", 0.3333, 0.0, 0.4446], ["Si", 0.1667, 0.1667, 0.4446], ["Si", 0.3333, 0.5, 0.4446], ["Si", 0.5, 0.8333, 0.4446], ["Si", 0.5, 0.3333, 0.4446], ["Si", 0.6667, 0.6667, 0.4446], ["Si", 0.8333, 0.0, 0.4446], ["Si", 0.6667, 0.1667, 0.4446], ["Si", 0.8333, 0.5, 0.4446], ["Si", 0.0, 0.8333, 0.4446], ["Si", 0.0, 0.3333, 0.4446], ["C", 1.0, 0.5, 0.4307], ["C", 0.1667, 0.8333, 0.4307], ["C", 0.0, 0.0, 0.4307], ["C", 0.1667, 0.3333, 0.4307], ["C", 0.3333, 0.6667, 0.4307], ["C", 0.3333, 0.1667, 0.4307], ["C", 0.5, 0.5, 0.4307], ["C", 0.6667, 0.8333, 0.4307], ["C", 0.5, 1.0, 0.4307], ["C", 0.6667, 0.3333, 0.4307], ["C", 0.8333, 0.6667, 0.4307], ["C", 0.8333, 0.1667, 0.4307], ["Si", 1.0, 0.5, 0.3883], ["Si", 0.1667, 0.8333, 0.3883], ["Si", 0.0, 0.0, 0.3883], ["Si", 0.1667, 0.3333, 0.3883], ["Si", 0.3333, 0.6667, 0.3883], ["Si", 0.3333, 0.1667, 0.3883], ["Si", 0.5, 0.5, 0.3883], ["Si", 0.6667, 0.8333, 0.3883], ["Si", 0.5, 1.0, 0.3883], ["Si", 0.6667, 0.3333, 0.3883], ["Si", 0.8333, 0.6667, 0.3883], ["Si", 0.8333, 0.1667, 0.3883], ["C", 0.1667, 0.6667, 0.3741], ["C", 0.3333, 0.0, 0.3741], ["C", 0.1667, 0.1667, 0.3741], ["C", 0.3333, 0.5, 0.3741], ["C", 0.5, 0.8333, 0.3741], ["C", 0.5, 0.3333, 0.3741], ["C", 0.6667, 0.6667, 0.3741], ["C", 0.8333, 0.0, 0.3741], ["C", 0.6667, 0.1667, 0.3741], ["C", 0.8333, 0.5, 0.3741], ["C", 0.0, 0.8333, 0.3741], ["C", 0.0, 0.3333, 0.3741], ["H", 0.1667, 0.6667, 0.3502], ["H", 0.3333, 0.0, 0.3502], ["H", 0.1667, 0.1667, 0.3502], ["H", 0.3333, 0.5, 0.3502], ["H", 0.5, 0.8333, 0.3502], ["H", 0.5, 0.3333, 0.3502], ["H", 0.6667, 0.6667, 0.3502], ["H", 0.8333, 0.0, 0.3502], ["H", 0.6667, 0.1667, 0.3502], ["H", 0.8333, 0.5, 0.3502], ["H", 0.0, 0.8333, 0.3502], ["H", 0.0, 0.3333, 0.3502], ["Si", 0.0007, 0.4994, 0.0006], ["Si", 0.1654, 0.8313, 0.0031], ["Si", 0.9963, 0.9986, 0.9995], ["Si", 0.1645, 0.3293, 0.0005], ["Si", 0.3328, 0.6633, 1.0], ["Si", 0.3293, 0.1636, 0.9978], ["Si", 0.5011, 0.4976, 0.0009], ["Si", 0.6655, 0.8304, 0.9963], ["Si", 0.4993, 0.0021, 0.9977], ["Si", 0.6659, 0.334, 0.0001], ["Si", 0.8335, 0.6633, 0.9998], ["Si", 0.8326, 0.167, 0.0002], ["C", 0.167, 0.664, 0.0145], ["C", 0.3336, 0.0007, 0.0141], ["C", 0.1643, 0.1641, 0.0137], ["C", 0.3322, 0.4971, 0.0139], ["C", 0.499, 0.8327, 0.0122], ["C", 0.4969, 0.3296, 0.0137], ["C", 0.667, 0.6657, 0.0133], ["C", 0.8304, 0.9982, 0.0129], ["C", 0.6658, 0.166, 0.0133], ["C", 0.8343, 0.4986, 0.0145], ["C", 0.9975, 0.8329, 0.014], ["C", 0.0002, 0.3326, 0.0142], ["Si", 0.1671, 0.6661, 0.0569], ["Si", 0.3342, 0.0009, 0.0562], ["Si", 0.1664, 0.1661, 0.0562], ["Si", 0.3332, 0.4996, 0.0565], ["Si", 0.5001, 0.8335, 0.0554], ["Si", 0.4992, 0.3323, 0.0562], ["Si", 0.6668, 0.6669, 0.0559], ["Si", 0.8324, 0.9993, 0.0558], ["Si", 0.6662, 0.1661, 0.056], ["Si", 0.8334, 0.4997, 0.0565], ["Si", 0.9991, 0.8336, 0.0565], ["Si", 0.9999, 0.3331, 0.0566], ["C", 0.1667, 0.5, 0.0704], ["C", 0.3333, 0.8333, 0.0704], ["C", 0.1667, 1.0, 0.0704], ["C", 0.3333, 0.3333, 0.0704], ["C", 0.5, 0.6667, 0.0704], ["C", 0.5, 0.1667, 0.0704], ["C", 0.6667, 0.5, 0.0704], ["C", 0.8333, 0.8333, 0.0704], ["C", 0.6667, 1.0, 0.0704], ["C", 0.8333, 0.3333, 0.0704], ["C", 0.0, 0.6667, 0.0704], ["C", 0.0, 0.1667, 0.0704], ["Si", 0.1667, 0.5, 0.1128], ["Si", 0.3333, 0.8333, 0.1128], ["Si", 0.1667, 1.0, 0.1128], ["Si", 0.3333, 0.3333, 0.1128], ["Si", 0.5, 0.6667, 0.1128], ["Si", 0.5, 0.1667, 0.1128], ["Si", 0.6667, 0.5, 0.1128], ["Si", 0.8333, 0.8333, 0.1128], ["Si", 0.6667, 1.0, 0.1128], ["Si", 0.8333, 0.3333, 0.1128], ["Si", 0.0, 0.6667, 0.1128], ["Si", 0.0, 0.1667, 0.1128], ["C", 0.1667, 0.6667, 0.1269], ["C", 0.3333, 0.0, 0.1269], ["C", 0.1667, 0.1667, 0.1269], ["C", 0.3333, 0.5, 0.1269], ["C", 0.5, 0.8333, 0.1269], ["C", 0.5, 0.3333, 0.1269], ["C", 0.6667, 0.6667, 0.1269], ["C", 0.8333, 0.0, 0.1269], ["C", 0.6667, 0.1667, 0.1269], ["C", 0.8333, 0.5, 0.1269], ["C", 0.0, 0.8333, 0.1269], ["C", 0.0, 0.3333, 0.1269], ["Si", 0.1667, 0.6667, 0.1692], ["Si", 0.3333, 0.0, 0.1692], ["Si", 0.1667, 0.1667, 0.1692], ["Si", 0.3333, 0.5, 0.1692], ["Si", 0.5, 0.8333, 0.1692], ["Si", 0.5, 0.3333, 0.1692], ["Si", 0.6667, 0.6667, 0.1692], ["Si", 0.8333, 0.0, 0.1692], ["Si", 0.6667, 0.1667, 0.1692], ["Si", 0.8333, 0.5, 0.1692], ["Si", 0.0, 0.8333, 0.1692], ["Si", 0.0, 0.3333, 0.1692], ["C", 1.0, 0.5, 0.1832], ["C", 0.1667, 0.8333, 0.1832], ["C", 0.0, 0.0, 0.1832], ["C", 0.1667, 0.3333, 0.1832], ["C", 0.3333, 0.6667, 0.1832], ["C", 0.3333, 0.1667, 0.1832], ["C", 0.5, 0.5, 0.1832], ["C", 0.6667, 0.8333, 0.1832], ["C", 0.5, 1.0, 0.1832], ["C", 0.6667, 0.3333, 0.1832], ["C", 0.8333, 0.6667, 0.1832], ["C", 0.8333, 0.1667, 0.1832], ["Si", 1.0, 0.5, 0.2256], ["Si", 0.1667, 0.8333, 0.2256], ["Si", 0.0, 0.0, 0.2256], ["Si", 0.1667, 0.3333, 0.2256], ["Si", 0.3333, 0.6667, 0.2256], ["Si", 0.3333, 0.1667, 0.2256], ["Si", 0.5, 0.5, 0.2256], ["Si", 0.6667, 0.8333, 0.2256], ["Si", 0.5, 1.0, 0.2256], ["Si", 0.6667, 0.3333, 0.2256], ["Si", 0.8333, 0.6667, 0.2256], ["Si", 0.8333, 0.1667, 0.2256], ["C", 0.1667, 0.6667, 0.2397], ["C", 0.3333, 0.0, 0.2397], ["C", 0.1667, 0.1667, 0.2397], ["C", 0.3333, 0.5, 0.2397], ["C", 0.5, 0.8333, 0.2397], ["C", 0.5, 0.3333, 0.2397], ["C", 0.6667, 0.6667, 0.2397], ["C", 0.8333, 0.0, 0.2397], ["C", 0.6667, 0.1667, 0.2397], ["C", 0.8333, 0.5, 0.2397], ["C", 0.0, 0.8333, 0.2397], ["C", 0.0, 0.3333, 0.2397], ["H", 0.1667, 0.6667, 0.2637], ["H", 0.3333, 0.0, 0.2637], ["H", 0.1667, 0.1667, 0.2637], ["H", 0.3333, 0.5, 0.2637], ["H", 0.5, 0.8333, 0.2637], ["H", 0.5, 0.3333, 0.2637], ["H", 0.6667, 0.6667, 0.2637], ["H", 0.8333, 0.0, 0.2637], ["H", 0.6667, 0.1667, 0.2637], ["H", 0.8333, 0.5, 0.2637], ["H", 0.0, 0.8333, 0.2637], ["H", 0.0, 0.3333, 0.2637], ["O", 0.401, 0.2369, 0.8431], ["O", 0.1001, 0.1183, 0.7072], ["O", 0.5354, 0.7504, 0.8907], ["Dy", 0.1368, 0.4957, 0.7593], ["Al", 0.3362, 0.4843, 0.9479], ["Dy", 0.1933, 0.7879, 0.8589], ["O", 0.0996, 0.1828, 0.841], ["O", 0.7636, 0.6036, 0.7629], ["Al", 0.3201, 0.8236, 0.7837], ["O", 0.2678, 0.932, 0.7039], ["N", 0.6243, 0.8057, 0.8203], ["O", 0.6733, 0.5047, 0.7015], ["Al", 0.1818, 0.9155, 0.7398], ["Al", 0.6061, 0.4476, 0.7755], ["N", 0.9276, 0.6603, 0.8467], ["O", 0.3308, 0.6403, 0.962], ["O", 0.5013, 0.0371, 0.65], ["Dy", 0.8989, 0.4535, 0.8682], ["Dy", 0.6921, 0.2103, 0.9293], ["N", 0.3049, 0.1441, 0.9591], ["O", 0.8541, 0.7385, 0.9089], ["O", 0.8487, 0.1909, 0.963], ["O", 0.9666, 0.9201, 0.7995], ["N", 0.6657, 0.8278, 0.9584], ["Al", 0.1761, 0.2002, 0.672], ["O", 0.117, 0.4773, 0.7082], ["O", 0.0131, 0.4977, 0.9631], ["Al", 0.0047, 0.3411, 0.9462], ["Al", 0.4742, 0.5755, 0.8798], ["Al", 0.9923, 0.3644, 0.6751], ["O", 0.8423, 0.6804, 0.6499], ["O", 0.0296, 0.0323, 0.651], ["O", 0.9368, 0.4759, 0.7762], ["Dy", 0.8305, 0.9299, 0.924], ["N", 0.1628, 0.3269, 0.9598], ["O", 0.8384, 0.4732, 0.9134], ["Al", 0.361, 0.5218, 0.6729], ["Dy", 0.2732, 0.2678, 0.7406], ["Al", 0.0456, 0.0424, 0.8688], ["N", 0.1121, 0.2733, 0.7743], ["O", 0.5932, 0.4794, 0.8126], ["O", 0.9992, 0.8629, 0.7377], ["Dy", 0.9577, 0.7024, 0.7971], ["Dy", 0.1808, 0.6905, 0.6854], ["Al", 0.0165, 0.2298, 0.8112], ["N", 0.294, 0.0866, 0.7601], ["O", 0.5566, 0.2784, 0.9046], ["O", 0.3184, 0.1689, 0.6513], ["O", 0.8418, 0.6537, 0.9635], ["O", 0.4668, 0.4739, 0.7604], ["N", 0.67, 0.3554, 0.6524], ["O", 0.3093, 0.6513, 0.788], ["Dy", 0.6608, 0.4981, 0.9294], ["Dy", 0.4555, 0.5881, 0.8075], ["O", 0.6605, 0.8549, 0.6504], ["O", 0.3548, 0.509, 0.85], ["Al", 0.8226, 0.7195, 0.8696], ["O", 0.8326, 0.1965, 0.6524], ["O", 0.7775, 0.8663, 0.7044], ["O", 0.2432, 0.8979, 0.9125], ["O", 0.1945, 0.7616, 0.7519], ["Dy", 0.4933, 0.8315, 0.9336], ["Dy", 0.6172, 0.9365, 0.8617], ["O", 0.9672, 0.3101, 0.9081], ["Al", 0.3562, 0.0377, 0.6713], ["Dy", 0.6283, 0.6607, 0.7296], ["Dy", 0.766, 0.2687, 0.8014], ["Al", 0.5292, 0.3719, 0.6778], ["O", 0.4968, 0.1952, 0.6939], ["O", 0.4763, 0.6835, 0.6985], ["O", 0.9612, 0.649, 0.6981], ["O", 0.4933, 0.498, 0.6502], ["Dy", 0.0152, 0.6806, 0.9313], ["Dy", 0.8346, 0.4829, 0.7319], ["Dy", 0.3724, 0.1078, 0.8838], ["O", 0.3602, 0.3666, 0.6944], ["O", 0.1051, 0.1253, 0.905], ["N", 0.8531, 0.9111, 0.8636], ["Al", 0.6706, 0.1882, 0.6752], ["N", 0.4898, 0.0105, 0.959], ["N", 0.8217, 0.0838, 0.8036], ["O", 0.9861, 0.3548, 0.8331], ["O", 0.6919, 0.8531, 0.7588], ["O", 0.626, 0.5467, 0.8726], ["O", 0.8246, 0.3271, 0.6981], ["O", 0.3261, 0.6549, 0.6513], ["O", 0.1607, 0.9788, 0.8581], ["Al", 0.5758, 0.3876, 0.846], ["O", 0.355, 0.47, 0.9092], ["O", 0.9975, 0.01, 0.9618], ["N", 0.9994, 0.5161, 0.6526], ["O", 0.491, 0.492, 0.9636], ["O", 0.1665, 0.825, 0.9665], ["Al", 0.6254, 0.8712, 0.6877], ["O", 0.2001, 0.8421, 0.8094], ["Dy", 0.961, 0.8606, 0.6866], ["Al", 0.8267, 0.9191, 0.8224], ["Al", 0.6385, 0.9251, 0.7884], ["Dy", 0.2272, 0.0777, 0.8113], ["O", 0.667, 0.3446, 0.9639], ["Al", 0.837, 0.5247, 0.6681], ["Dy", 0.5037, 0.0952, 0.7393], ["O", 0.4278, 0.9584, 0.8619], ["O", 0.6963, 0.3199, 0.8419], ["O", 0.1324, 0.5846, 0.8812], ["O", 0.617, 0.0251, 0.7004], ["O", 0.197, 0.8673, 0.6508], ["O", 0.6396, 0.309, 0.763], ["Al", 0.1545, 0.1563, 0.9441], ["Al", 0.3094, 0.9811, 0.9485], ["N", 0.1608, 0.3509, 0.6554], ["Dy", 0.9222, 0.0056, 0.7516], ["Dy", 0.1495, 0.3818, 0.8753], ["N", 0.5059, 0.9776, 0.7804], ["O", 0.6849, 0.0212, 0.9077]]}, "structure_after_r2scan": {"lattice_angstrom": [[9.228, 5.328, 0.0], [-9.228, 5.328, 0.0], [0.0, 0.0, 44.643]], "sites_fractional": [["Si", 0.9985, 0.5037, 0.615], ["Si", 0.1701, 0.8392, 0.614], ["Si", 0.0038, 0.0078, 0.6143], ["Si", 0.164, 0.3397, 0.6161], ["Si", 0.333, 0.6669, 0.6146], ["Si", 0.3311, 0.1699, 0.6127], ["Si", 0.5011, 0.5016, 0.6131], ["Si", 0.6655, 0.8382, 0.6147], ["Si", 0.5008, 0.0063, 0.6129], ["Si", 0.6671, 0.3371, 0.6142], ["Si", 0.8338, 0.6718, 0.6132], ["Si", 0.8334, 0.1716, 0.6145], ["C", 0.1677, 0.6704, 0.6008], ["C", 0.3336, 0.0047, 0.5993], ["C", 0.1675, 0.174, 0.6001], ["C", 0.3333, 0.5019, 0.6003], ["C", 0.4979, 0.8364, 0.6005], ["C", 0.4992, 0.3345, 0.5996], ["C", 0.6664, 0.6709, 0.6002], ["C", 0.8346, 0.0041, 0.6009], ["C", 0.6679, 0.17, 0.5996], ["C", 0.8333, 0.5044, 0.5995], ["C", 0.0024, 0.8391, 0.6005], ["C", 0.9997, 0.3371, 0.6003], ["Si", 0.1667, 0.6671, 0.558], ["Si", 0.3333, 0.0006, 0.5572], ["Si", 0.1668, 0.1685, 0.5576], ["Si", 0.3327, 0.4998, 0.5578], ["Si", 0.4993, 0.8335, 0.5578], ["Si", 0.4998, 0.3332, 0.5574], ["Si", 0.6665, 0.6673, 0.5577], ["Si", 0.8337, 0.0008, 0.558], ["Si", 0.6673, 0.1674, 0.5575], ["Si", 0.8333, 0.5004, 0.5576], ["Si", 0.0005, 0.8342, 0.5577], ["Si", 0.0, 0.3338, 0.558], ["C", 0.1667, 0.5, 0.5435], ["C", 0.3333, 0.8333, 0.5435], ["C", 0.1667, 1.0, 0.5435], ["C", 0.3333, 0.3333, 0.5435], ["C", 0.5, 0.6667, 0.5435], ["C", 0.5, 0.1667, 0.5435], ["C", 0.6667, 0.5, 0.5435], ["C", 0.8333, 0.8333, 0.5435], ["C", 0.6667, 1.0, 0.5435], ["C", 0.8333, 0.3333, 0.5435], ["C", 0.0, 0.6667, 0.5435], ["C", 0.0, 0.1667, 0.5435], ["Si", 0.1667, 0.5, 0.5011], ["Si", 0.3333, 0.8333, 0.5011], ["Si", 0.1667, 1.0, 0.5011], ["Si", 0.3333, 0.3333, 0.5011], ["Si", 0.5, 0.6667, 0.5011], ["Si", 0.5, 0.1667, 0.5011], ["Si", 0.6667, 0.5, 0.5011], ["Si", 0.8333, 0.8333, 0.5011], ["Si", 0.6667, 1.0, 0.5011], ["Si", 0.8333, 0.3333, 0.5011], ["Si", 0.0, 0.6667, 0.5011], ["Si", 0.0, 0.1667, 0.5011], ["C", 0.1667, 0.6667, 0.4869], ["C", 0.3333, 0.0, 0.4869], ["C", 0.1667, 0.1667, 0.4869], ["C", 0.3333, 0.5, 0.4869], ["C", 0.5, 0.8333, 0.4869], ["C", 0.5, 0.3333, 0.4869], ["C", 0.6667, 0.6667, 0.4869], ["C", 0.8333, 0.0, 0.4869], ["C", 0.6667, 0.1667, 0.4869], ["C", 0.8333, 0.5, 0.4869], ["C", 0.0, 0.8333, 0.4869], ["C", 0.0, 0.3333, 0.4869], ["Si", 0.1667, 0.6667, 0.4446], ["Si", 0.3333, 0.0, 0.4446], ["Si", 0.1667, 0.1667, 0.4446], ["Si", 0.3333, 0.5, 0.4446], ["Si", 0.5, 0.8333, 0.4446], ["Si", 0.5, 0.3333, 0.4446], ["Si", 0.6667, 0.6667, 0.4446], ["Si", 0.8333, 0.0, 0.4446], ["Si", 0.6667, 0.1667, 0.4446], ["Si", 0.8333, 0.5, 0.4446], ["Si", 0.0, 0.8333, 0.4446], ["Si", 0.0, 0.3333, 0.4446], ["C", 1.0, 0.5, 0.4307], ["C", 0.1667, 0.8333, 0.4307], ["C", 0.0, 0.0, 0.4307], ["C", 0.1667, 0.3333, 0.4307], ["C", 0.3333, 0.6667, 0.4307], ["C", 0.3333, 0.1667, 0.4307], ["C", 0.5, 0.5, 0.4307], ["C", 0.6667, 0.8333, 0.4307], ["C", 0.5, 1.0, 0.4307], ["C", 0.6667, 0.3333, 0.4307], ["C", 0.8333, 0.6667, 0.4307], ["C", 0.8333, 0.1667, 0.4307], ["Si", 1.0, 0.5, 0.3883], ["Si", 0.1667, 0.8333, 0.3883], ["Si", 0.0, 0.0, 0.3883], ["Si", 0.1667, 0.3333, 0.3883], ["Si", 0.3333, 0.6667, 0.3883], ["Si", 0.3333, 0.1667, 0.3883], ["Si", 0.5, 0.5, 0.3883], ["Si", 0.6667, 0.8333, 0.3883], ["Si", 0.5, 1.0, 0.3883], ["Si", 0.6667, 0.3333, 0.3883], ["Si", 0.8333, 0.6667, 0.3883], ["Si", 0.8333, 0.1667, 0.3883], ["C", 0.1667, 0.6667, 0.3741], ["C", 0.3333, 0.0, 0.3741], ["C", 0.1667, 0.1667, 0.3741], ["C", 0.3333, 0.5, 0.3741], ["C", 0.5, 0.8333, 0.3741], ["C", 0.5, 0.3333, 0.3741], ["C", 0.6667, 0.6667, 0.3741], ["C", 0.8333, 0.0, 0.3741], ["C", 0.6667, 0.1667, 0.3741], ["C", 0.8333, 0.5, 0.3741], ["C", 0.0, 0.8333, 0.3741], ["C", 0.0, 0.3333, 0.3741], ["H", 0.1667, 0.6667, 0.3502], ["H", 0.3333, 0.0, 0.3502], ["H", 0.1667, 0.1667, 0.3502], ["H", 0.3333, 0.5, 0.3502], ["H", 0.5, 0.8333, 0.3502], ["H", 0.5, 0.3333, 0.3502], ["H", 0.6667, 0.6667, 0.3502], ["H", 0.8333, 0.0, 0.3502], ["H", 0.6667, 0.1667, 0.3502], ["H", 0.8333, 0.5, 0.3502], ["H", 0.0, 0.8333, 0.3502], ["H", 0.0, 0.3333, 0.3502], ["Si", 0.001, 0.4964, 0.0006], ["Si", 0.1653, 0.8285, 0.0026], ["Si", 0.9962, 0.9958, 0.9995], ["Si", 0.1652, 0.3264, 0.0004], ["Si", 0.3331, 0.6602, 0.9996], ["Si", 0.329, 0.1595, 0.9977], ["Si", 0.5019, 0.4952, 0.0009], ["Si", 0.6658, 0.8279, 0.9965], ["Si", 0.4996, 0.9982, 0.9976], ["Si", 0.666, 0.331, 0.0003], ["Si", 0.8335, 0.66, 0.9997], ["Si", 0.8336, 0.1651, 0.0004], ["C", 0.1674, 0.6618, 0.0143], ["C", 0.3336, 0.9974, 0.014], ["C", 0.1645, 0.1614, 0.0137], ["C", 0.3329, 0.4948, 0.0139], ["C", 0.4991, 0.8296, 0.0123], ["C", 0.4971, 0.3272, 0.0137], ["C", 0.6675, 0.6633, 0.0133], ["C", 0.8309, 0.9963, 0.013], ["C", 0.6661, 0.1634, 0.0134], ["C", 0.8346, 0.4959, 0.0145], ["C", 0.9977, 0.8303, 0.0139], ["C", 0.0011, 0.3305, 0.0144], ["Si", 0.1672, 0.6657, 0.0566], ["Si", 0.3342, 0.0003, 0.0561], ["Si", 0.1664, 0.1656, 0.0562], ["Si", 0.3332, 0.4991, 0.0564], ["Si", 0.4998, 0.8328, 0.0554], ["Si", 0.499, 0.3317, 0.0561], ["Si", 0.667, 0.6664, 0.0558], ["Si", 0.8324, 0.9989, 0.0558], ["Si", 0.6661, 0.1655, 0.056], ["Si", 0.8335, 0.4992, 0.0565], ["Si", 0.999, 0.8331, 0.0564], ["Si", 0.0002, 0.3328, 0.0566], ["C", 0.1667, 0.5, 0.0704], ["C", 0.3333, 0.8333, 0.0704], ["C", 0.1667, 1.0, 0.0704], ["C", 0.3333, 0.3333, 0.0704], ["C", 0.5, 0.6667, 0.0704], ["C", 0.5, 0.1667, 0.0704], ["C", 0.6667, 0.5, 0.0704], ["C", 0.8333, 0.8333, 0.0704], ["C", 0.6667, 1.0, 0.0704], ["C", 0.8333, 0.3333, 0.0704], ["C", 0.0, 0.6667, 0.0704], ["C", 0.0, 0.1667, 0.0704], ["Si", 0.1667, 0.5, 0.1128], ["Si", 0.3333, 0.8333, 0.1128], ["Si", 0.1667, 1.0, 0.1128], ["Si", 0.3333, 0.3333, 0.1128], ["Si", 0.5, 0.6667, 0.1128], ["Si", 0.5, 0.1667, 0.1128], ["Si", 0.6667, 0.5, 0.1128], ["Si", 0.8333, 0.8333, 0.1128], ["Si", 0.6667, 1.0, 0.1128], ["Si", 0.8333, 0.3333, 0.1128], ["Si", 0.0, 0.6667, 0.1128], ["Si", 0.0, 0.1667, 0.1128], ["C", 0.1667, 0.6667, 0.1269], ["C", 0.3333, 0.0, 0.1269], ["C", 0.1667, 0.1667, 0.1269], ["C", 0.3333, 0.5, 0.1269], ["C", 0.5, 0.8333, 0.1269], ["C", 0.5, 0.3333, 0.1269], ["C", 0.6667, 0.6667, 0.1269], ["C", 0.8333, 0.0, 0.1269], ["C", 0.6667, 0.1667, 0.1269], ["C", 0.8333, 0.5, 0.1269], ["C", 0.0, 0.8333, 0.1269], ["C", 0.0, 0.3333, 0.1269], ["Si", 0.1667, 0.6667, 0.1692], ["Si", 0.3333, 0.0, 0.1692], ["Si", 0.1667, 0.1667, 0.1692], ["Si", 0.3333, 0.5, 0.1692], ["Si", 0.5, 0.8333, 0.1692], ["Si", 0.5, 0.3333, 0.1692], ["Si", 0.6667, 0.6667, 0.1692], ["Si", 0.8333, 0.0, 0.1692], ["Si", 0.6667, 0.1667, 0.1692], ["Si", 0.8333, 0.5, 0.1692], ["Si", 0.0, 0.8333, 0.1692], ["Si", 0.0, 0.3333, 0.1692], ["C", 1.0, 0.5, 0.1832], ["C", 0.1667, 0.8333, 0.1832], ["C", 0.0, 0.0, 0.1832], ["C", 0.1667, 0.3333, 0.1832], ["C", 0.3333, 0.6667, 0.1832], ["C", 0.3333, 0.1667, 0.1832], ["C", 0.5, 0.5, 0.1832], ["C", 0.6667, 0.8333, 0.1832], ["C", 0.5, 1.0, 0.1832], ["C", 0.6667, 0.3333, 0.1832], ["C", 0.8333, 0.6667, 0.1832], ["C", 0.8333, 0.1667, 0.1832], ["Si", 1.0, 0.5, 0.2256], ["Si", 0.1667, 0.8333, 0.2256], ["Si", 0.0, 0.0, 0.2256], ["Si", 0.1667, 0.3333, 0.2256], ["Si", 0.3333, 0.6667, 0.2256], ["Si", 0.3333, 0.1667, 0.2256], ["Si", 0.5, 0.5, 0.2256], ["Si", 0.6667, 0.8333, 0.2256], ["Si", 0.5, 1.0, 0.2256], ["Si", 0.6667, 0.3333, 0.2256], ["Si", 0.8333, 0.6667, 0.2256], ["Si", 0.8333, 0.1667, 0.2256], ["C", 0.1667, 0.6667, 0.2397], ["C", 0.3333, 0.0, 0.2397], ["C", 0.1667, 0.1667, 0.2397], ["C", 0.3333, 0.5, 0.2397], ["C", 0.5, 0.8333, 0.2397], ["C", 0.5, 0.3333, 0.2397], ["C", 0.6667, 0.6667, 0.2397], ["C", 0.8333, 0.0, 0.2397], ["C", 0.6667, 0.1667, 0.2397], ["C", 0.8333, 0.5, 0.2397], ["C", 0.0, 0.8333, 0.2397], ["C", 0.0, 0.3333, 0.2397], ["H", 0.1667, 0.6667, 0.2637], ["H", 0.3333, 0.0, 0.2637], ["H", 0.1667, 0.1667, 0.2637], ["H", 0.3333, 0.5, 0.2637], ["H", 0.5, 0.8333, 0.2637], ["H", 0.5, 0.3333, 0.2637], ["H", 0.6667, 0.6667, 0.2637], ["H", 0.8333, 0.0, 0.2637], ["H", 0.6667, 0.1667, 0.2637], ["H", 0.8333, 0.5, 0.2637], ["H", 0.0, 0.8333, 0.2637], ["H", 0.0, 0.3333, 0.2637], ["O", 0.4101, 0.2192, 0.8415], ["O", 0.1053, 0.1045, 0.7069], ["O", 0.5538, 0.7367, 0.8916], ["Dy", 0.1446, 0.4764, 0.7602], ["Al", 0.3381, 0.4788, 0.9476], ["Dy", 0.1968, 0.7685, 0.859], ["O", 0.1058, 0.1625, 0.8405], ["O", 0.7756, 0.5835, 0.7617], ["Al", 0.3259, 0.8038, 0.7838], ["O", 0.2693, 0.9125, 0.704], ["N", 0.6317, 0.7844, 0.8205], ["O", 0.6807, 0.4868, 0.7002], ["Al", 0.1854, 0.8965, 0.7399], ["Al", 0.6182, 0.4283, 0.7743], ["N", 0.9352, 0.6426, 0.8477], ["O", 0.3328, 0.6357, 0.9617], ["O", 0.4995, 0.0278, 0.6499], ["Dy", 0.9048, 0.4335, 0.8695], ["Dy", 0.6918, 0.1996, 0.9301], ["N", 0.3034, 0.1362, 0.9593], ["O", 0.85, 0.721, 0.9091], ["O", 0.8511, 0.1894, 0.9634], ["O", 0.9738, 0.8987, 0.7992], ["N", 0.6654, 0.8248, 0.9586], ["Al", 0.1767, 0.1928, 0.672], ["O", 0.0965, 0.4652, 0.7105], ["O", 0.0146, 0.4931, 0.9632], ["Al", 0.0069, 0.3368, 0.9459], ["Al", 0.4801, 0.5608, 0.8795], ["Al", 0.9831, 0.3489, 0.6747], ["O", 0.8394, 0.6737, 0.6501], ["O", 0.0287, 0.0274, 0.6509], ["O", 0.946, 0.4552, 0.7775], ["Dy", 0.8293, 0.9153, 0.9238], ["N", 0.1646, 0.3221, 0.9598], ["O", 0.8397, 0.4593, 0.9142], ["Al", 0.366, 0.5132, 0.6727], ["Dy", 0.2803, 0.248, 0.7406], ["Al", 0.0525, 0.0257, 0.8689], ["N", 0.1198, 0.2534, 0.7744], ["O", 0.6103, 0.4628, 0.8116], ["O", 0.005, 0.8504, 0.7371], ["Dy", 0.9643, 0.6816, 0.7972], ["Dy", 0.1755, 0.6755, 0.6847], ["Al", 0.0212, 0.2091, 0.8111], ["N", 0.2998, 0.0673, 0.7602], ["O", 0.5554, 0.2637, 0.9053], ["O", 0.3191, 0.1612, 0.6515], ["O", 0.8413, 0.648, 0.9634], ["O", 0.4777, 0.4534, 0.7596], ["N", 0.6668, 0.3413, 0.6524], ["O", 0.3193, 0.6336, 0.7881], ["Dy", 0.659, 0.4853, 0.9293], ["Dy", 0.466, 0.5677, 0.8069], ["O", 0.6598, 0.8444, 0.6504], ["O", 0.3623, 0.4928, 0.8495], ["Al", 0.826, 0.7018, 0.8695], ["O", 0.83, 0.185, 0.6517], ["O", 0.7817, 0.8538, 0.7044], ["O", 0.2534, 0.8872, 0.9122], ["O", 0.1916, 0.741, 0.7534], ["Dy", 0.4943, 0.8241, 0.9324], ["Dy", 0.6282, 0.9189, 0.8614], ["O", 0.9724, 0.3018, 0.9079], ["Al", 0.3534, 0.0245, 0.6715], ["Dy", 0.6398, 0.6428, 0.7287], ["Dy", 0.7716, 0.2487, 0.8018], ["Al", 0.5265, 0.3547, 0.6775], ["O", 0.4911, 0.179, 0.6944], ["O", 0.4821, 0.667, 0.6987], ["O", 0.9602, 0.6402, 0.6979], ["O", 0.4939, 0.4878, 0.6501], ["Dy", 0.0118, 0.6704, 0.9318], ["Dy", 0.8556, 0.4678, 0.7314], ["Dy", 0.3874, 0.0882, 0.8813], ["O", 0.3616, 0.3557, 0.6945], ["O", 0.1033, 0.1143, 0.9048], ["N", 0.8603, 0.8943, 0.8631], ["Al", 0.6665, 0.1709, 0.6747], ["N", 0.4912, 0.0033, 0.9589], ["N", 0.8273, 0.0622, 0.803], ["O", 0.9877, 0.3299, 0.8336], ["O", 0.6979, 0.8286, 0.7594], ["O", 0.6289, 0.5271, 0.872], ["O", 0.8177, 0.2998, 0.6988], ["O", 0.327, 0.647, 0.6518], ["O", 0.1695, 0.9637, 0.8588], ["Al", 0.5847, 0.3708, 0.8453], ["O", 0.3587, 0.4602, 0.9091], ["O", 0.9961, 0.0055, 0.9617], ["N", 0.9912, 0.504, 0.6532], ["O", 0.4924, 0.4874, 0.9636], ["O", 0.166, 0.8215, 0.9661], ["Al", 0.627, 0.8553, 0.6878], ["O", 0.2067, 0.8221, 0.81], ["Dy", 0.9687, 0.855, 0.6861], ["Al", 0.8345, 0.8997, 0.8218], ["Al", 0.6427, 0.9025, 0.7883], ["Dy", 0.2302, 0.0567, 0.811], ["O", 0.6665, 0.3379, 0.964], ["Al", 0.8271, 0.5165, 0.6687], ["Dy", 0.5102, 0.0777, 0.7393], ["O", 0.4345, 0.9318, 0.8618], ["O", 0.7017, 0.2975, 0.8433], ["O", 0.1404, 0.5637, 0.8797], ["O", 0.6132, 0.0064, 0.7], ["O", 0.1923, 0.8592, 0.6512], ["O", 0.6512, 0.2889, 0.7625], ["Al", 0.1545, 0.1496, 0.9438], ["Al", 0.311, 0.9751, 0.9479], ["N", 0.1606, 0.3452, 0.6562], ["Dy", 0.9259, 0.988, 0.7514], ["Dy", 0.1542, 0.3616, 0.8746], ["N", 0.5118, 0.9571, 0.7802], ["O", 0.6882, 0.0113, 0.9075]]}, "definitions": "The barrier for holes is the channel's valence edge less the insulator's, and that for electrons is the insulator's conduction edge less the channel's. By our own rule, the glass's valence edge passes over one filled level for every 20 anions, which in oxides usually puts it 0.2 to 0.7 eV under the highest, and with nitrogen can put it further. Its conduction edge passes over up to as many empty levels that are spread over fewer than ten atoms.", "run_times": ["r²SCAN and HSE06 on the channel's crystal in our DFT code (8 atoms): 8 s on 16 vCPUs (Intel Xeon).", "melt, quench and vibrations of the glass with PET-MAD, 6 runs (109 atoms): 1,668 to 1,944 s each on 4 vCPUs (AMD EPYC).", "r²SCAN relaxation of the glass in our DFT code, 6 runs (109 atoms): 128 to 731 s each on 16 vCPUs (AMD EPYC, Intel Xeon).", "levels of the glass in our DFT code, once with HSE06 and twice with dielectric-dependent PBE0, 6 runs (109 atoms): 187 to 543 s each on 16 vCPUs (AMD EPYC, Intel Xeon).", "melt and quench of the insulator on the channel with PET-MAD, 10 runs (283 atoms): 1,103 to 1,355 s each on 16 vCPUs (AMD EPYC).", "r²SCAN relaxation of the stack in our DFT code, 10 runs (379 atoms): 196 to 485 s each on 16 vCPUs (AMD EPYC, Intel Xeon)."]}